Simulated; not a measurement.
{"formula": "C26H18Br2Cl2CuN4O6S2", "space_group": "P-1", "property": "magnetic ground state among collinear orders", "method": {"name": "r²SCAN+rVV10", "program": "dft", "known_error": "On insulators without a U in our tests, it told rightly whether a magnet has a net moment or is an antiferromagnet in 124 of 135, missed measured ordered moments by 0.4 μB on average, and gave an order to 9 of 22 that really have none. Its competing phases and elements may have used any of our builds. Put on one zero, their energies agreed within 0.13 meV per atom in nine of ten, but about one magnetic run in fifty ended in another state."}, "notes": ["The moments are spins alone, and a site's is that within a sphere whose radius is about 0.4 of its atom's shortest bond.", "A label such as N1 counts that element's sites, in the structure's order.", "Without a U, the gap in r²SCAN+rVV10 of a compound with moments on an open d shell can be several times too narrow."], "caution": "Some of these results are doubtful; see the notes after them.", "values": {"magnetic_order": "ferromagnetic", "kind_of_order_is_decided_in_this_method": false, "net_moment_μB_per_formula_unit": 1.0, "magnetisation_T": 0.017, "site_moments_μB": {"N1": 0.05, "Cu": 0.62, "O1": 0.07}, "list_of_orders": [{"order": "spins opposed in none of the Cu–Cu pairs at 7.89 Å, all at 8.11 Å and all at 11.70 Å", "energy_meV_per_magnetic_atom": -0.8}, {"order": "spins opposed in all of the Cu–Cu pairs at 7.89 Å, none at 8.11 Å and all at 11.70 Å", "energy_meV_per_magnetic_atom": -0.8}, {"order": "spins opposed in none of the Cu–Cu pairs at 7.89 Å, all at 8.11 Å and none at 11.70 Å", "energy_meV_per_magnetic_atom": -0.8}, {"order": "spins opposed in all of the Cu–Cu pairs at 7.89 Å, none at 8.11 Å and none at 11.70 Å", "energy_meV_per_magnetic_atom": -0.8}, {"order": "parallel spins", "energy_meV_per_magnetic_atom": 0}]}, "structure": {"cell": {"a": 7.886, "b": 8.114, "c": 11.703, "alpha": 95.5, "beta": 90.03, "gamma": 113.87}, "sites": [["N", "2i", 0.2381, 0.2049, 0.9897], ["N", "2i", 0.2884, 0.2695, 0.8812], ["H", "2i", 0.0754, 0.4052, 0.3567], ["H", "2i", 0.087, 0.5565, 0.1822], ["H", "2i", 0.1388, 0.6074, 0.9833], ["H", "2i", 0.1495, 0.912, 0.6338], ["H", "2i", 0.1656, 0.2335, 0.8346], ["H", "2i", 0.362, 0.919, 0.974], ["H", "2i", 0.3678, 0.1015, 0.495], ["H", "2i", 0.3927, 0.5406, 0.762], ["H", "2i", 0.4926, 0.3935, 0.0525], ["Cu", "1a", 0, 0, 0], ["C", "2i", 0.0142, 0.5813, 0.8142], ["C", "2i", 0.0199, 0.6668, 0.7157], ["C", "2i", 0.1384, 0.6723, 0.9066], ["C", "2i", 0.1463, 0.8439, 0.7095], ["C", "2i", 0.2109, 0.0645, 0.2155], ["C", "2i", 0.2233, 0.0247, 0.3299], ["C", "2i", 0.266, 0.8496, 0.9019], ["C", "2i", 0.2683, 0.9337, 0.8032], ["C", "2i", 0.3554, 0.2264, 0.1842], ["C", "2i", 0.3643, 0.134, 0.4077], ["C", "2i", 0.3659, 0.2806, 0.0713], ["C", "2i", 0.4969, 0.7085, 0.6267], ["C", "2i", 0.4996, 0.3376, 0.264], ["O", "2i", 0.0749, 0.9574, 0.1461], ["O", "2i", 0.4178, 0.223, 0.6928], ["O", "2i", 0.4236, 0.7915, 0.1258], ["S", "2i", 0.4101, 0.1656, 0.8054], ["Br", "2i", 0.0316, 0.8144, 0.3769], ["Cl", "2i", 0.3194, 0.5722, 0.5287]], "relaxed_in": "r²SCAN+rVV10", "starting_structure": "a measured one from the Crystallography Open Database"}, "ground_state": {"method": "r²SCAN+rVV10", "program": "dft", "energy_above_hull_meV_per_atom": 362}, "notes_on_the_results": {"notes": ["By their coarse meshes of k-points, the list's energies can be several meV off.", "The magnetic order is undecided, since the lowest states are too close to rank with confidence. One of them has opposed spins and no net moment, and the values are for another. The spins lie 7.9 Å or more apart and hardly couple, so they would be paramagnetic at all but the lowest temperatures.", "No state is clearly lower than this one, of those found from nine collinear starts. The list's distances and energies, per Cu, are from rougher runs with fewer k-points, on the structure relaxed from parallel spins. With the full k-points, and relaxed only where that promised a gain, the best other state lies 0.8 meV per Cu lower. That is so slight that parallel spins are shown by convention. The gap depends on the order: in r²SCAN+rVV10 and on the same k-points, another state, with opposed spins and no net moment, has a gap that is 0.08 eV wider. The list leaves out further states, from 0.0 up."]}}